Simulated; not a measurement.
{"series": "Zr on Sn in SnO₂", "what_changes": "the dopant's concentration, and with it the shape of its ordered array", "about": "These values are gathered from the members' own records, and the series may have further members that aren't given here. A pair of members is compared in the methods that have both. The methods disagree on it if two put it in opposite orders, each by more than any stated margin, and it's otherwise too close to tell if one is within that margin. Signs are counted likewise. A percentage is null where the mean size is within the margin. Agreement between methods doesn't show that they're right.", "quantities": [{"quantity": "free electrons for each dopant, with holes negative", "methods_and_checks": ["Plane-wave PAW calculations in VASP 6.6.1 (our patched build) of ordered supercells with the undoped lattice, on r²SCAN's structures (with rVV10 in a layered host), with no spin–orbit coupling. Our own script unfolds their bands onto the host's."], "members": [{"member": "2.08% of the Sn sites (5.7×10²⁰ cm⁻³)", "r²SCAN": 0.0, "TASK": 0.0, "LAK": 0.0}, {"member": "3.12% of the Sn sites (8.6×10²⁰ cm⁻³)", "HSE06": 0.0, "r²SCAN": 0.0, "TASK": 0.0, "LAK": 0.0}, {"member": "4.17% of the Sn sites (1.1×10²¹ cm⁻³)", "HSE06": 0.0, "r²SCAN": 0.0, "TASK": 0.0, "LAK": 0.0}, {"member": "6.25% of the Sn sites (1.7×10²¹ cm⁻³)", "HSE06": 0.0, "r²SCAN": 0.0, "TASK": 0.0, "LAK": 0.0}], "agreement": {"margin": 0.15, "all methods": {"on_each_member's_sign": {"agree": 0, "disagree": 0, "too_close_to_tell": 4}, "on_each_pair's_order": {"agree": 0, "disagree": 0, "too_close_to_tell": 6}}, "TASK against r²SCAN": {"on_each_member's_sign": {"agree": 0, "disagree": 0, "too_close_to_tell": 4}, "on_each_pair's_order": {"agree": 0, "disagree": 0, "too_close_to_tell": 6}, "mean_difference": 0.0, "mean_absolute_difference_as_percent_of_the_mean_size": null, "mean_absolute_difference_in_changes_between_members_as_percent_of_their_mean_size": null}, "LAK against r²SCAN": {"on_each_member's_sign": {"agree": 0, "disagree": 0, "too_close_to_tell": 4}, "on_each_pair's_order": {"agree": 0, "disagree": 0, "too_close_to_tell": 6}, "mean_difference": 0.0, "mean_absolute_difference_as_percent_of_the_mean_size": null, "mean_absolute_difference_in_changes_between_members_as_percent_of_their_mean_size": null}, "HSE06 against r²SCAN": {"on_each_member's_sign": {"agree": 0, "disagree": 0, "too_close_to_tell": 3}, "on_each_pair's_order": {"agree": 0, "disagree": 0, "too_close_to_tell": 3}, "mean_difference": 0.0, "mean_absolute_difference_as_percent_of_the_mean_size": null, "mean_absolute_difference_in_changes_between_members_as_percent_of_their_mean_size": null}}}, {"quantity": "the gap between the cell's own filled and empty bands, at the undoped lattice, in eV", "methods_and_checks": ["Plane-wave PAW calculations in VASP 6.6.1 (our patched build) of ordered supercells with the undoped lattice, on r²SCAN's structures (with rVV10 in a layered host), with no spin–orbit coupling. Our own script unfolds their bands onto the host's. It's over the k-points that were run, and counts the dopant's own bands. It's negative where they overlap, and isn't given where the carriers are clearly free or a band is partly filled."], "members": [{"member": "2.08% of the Sn sites (5.7×10²⁰ cm⁻³)", "r²SCAN": 1.88, "TASK": 2.748, "LAK": 2.274}, {"member": "3.12% of the Sn sites (8.6×10²⁰ cm⁻³)", "HSE06": 2.963, "r²SCAN": 1.926, "TASK": 2.792, "LAK": 2.325}, {"member": "4.17% of the Sn sites (1.1×10²¹ cm⁻³)", "HSE06": 3.012, "r²SCAN": 1.976, "TASK": 2.843, "LAK": 2.378}, {"member": "6.25% of the Sn sites (1.7×10²¹ cm⁻³)", "HSE06": 3.103, "r²SCAN": 2.07, "TASK": 2.943, "LAK": 2.462}], "agreement": {"margin": 0.01, "all methods": {"on_each_member's_sign": {"agree": 4, "disagree": 0}, "on_each_pair's_order": {"agree": 6, "disagree": 0}}, "TASK against r²SCAN": {"on_each_member's_sign": {"agree": 4, "disagree": 0}, "on_each_pair's_order": {"agree": 6, "disagree": 0}, "mean_difference": 0.869, "mean_absolute_difference_as_percent_of_the_mean_size": 44.2, "mean_absolute_difference_in_changes_between_members_as_percent_of_their_mean_size": 3.5}, "LAK against r²SCAN": {"on_each_member's_sign": {"agree": 4, "disagree": 0}, "on_each_pair's_order": {"agree": 6, "disagree": 0}, "mean_difference": 0.397, "mean_absolute_difference_as_percent_of_the_mean_size": 20.2, "mean_absolute_difference_in_changes_between_members_as_percent_of_their_mean_size": 5.6}, "HSE06 against r²SCAN": {"on_each_member's_sign": {"agree": 3, "disagree": 0}, "on_each_pair's_order": {"agree": 3, "disagree": 0}, "mean_difference": 1.04, "mean_absolute_difference_as_percent_of_the_mean_size": 52.0, "mean_absolute_difference_in_changes_between_members_as_percent_of_their_mean_size": 2.8}}}, {"quantity": "the change in the gap between the host's band edges, at the undoped lattice, in eV", "methods_and_checks": ["Plane-wave PAW calculations in VASP 6.6.1 (our patched build) of ordered supercells with the undoped lattice, on r²SCAN's structures (with rVV10 in a layered host), with no spin–orbit coupling. Our own script unfolds their bands onto the host's. None of these functionals has the carriers' dynamical screening, which narrows a real doped crystal's gap, and only the hybrid has part of their exchange. The gap's narrowing by carriers missed our check: for Si in β-Ga₂O₃ and Zn in GaAs, HSE06 gave only about 12% of that inferred from measurements, and the meta-GGAs about 5%. For 11 isovalent dopants in tetrahedral hosts and In₂O₃, HSE06's change of gap, with the lattice free, always had the measured sign, and a median error of 0.02 eV, or 18% (15 to 34% in the meta-GGAs). It missed our check on the differences between one host's dopants. The array's shape matters. For 147 dopants in two shapes of cell, scaled to one concentration, r²SCAN's change of gap differed by a median of 0.012 eV (28% of it), and for one in ten by over 0.04 eV, or more than its own size. The edges are the host's own, at Γ and at Γ, and each is the mean of any states that the dopant splits, at one k-point of the cell. Its own states, a split-off one or another valley may lie further into the gap."], "members": [{"member": "2.08% of the Sn sites (5.7×10²⁰ cm⁻³)", "r²SCAN": 0.093, "TASK": 0.094, "LAK": 0.089}, {"member": "3.12% of the Sn sites (8.6×10²⁰ cm⁻³)", "HSE06": 0.136, "r²SCAN": 0.14, "TASK": 0.14, "LAK": 0.134}, {"member": "4.17% of the Sn sites (1.1×10²¹ cm⁻³)", "HSE06": 0.184, "r²SCAN": 0.189, "TASK": 0.19, "LAK": 0.181}, {"member": "6.25% of the Sn sites (1.7×10²¹ cm⁻³)", "HSE06": 0.276, "r²SCAN": 0.282, "TASK": 0.286, "LAK": 0.271}], "agreement": {"margin": 0.01, "all methods": {"on_each_member's_sign": {"agree": 4, "disagree": 0}, "on_each_pair's_order": {"agree": 6, "disagree": 0}}, "TASK against r²SCAN": {"on_each_member's_sign": {"agree": 4, "disagree": 0}, "on_each_pair's_order": {"agree": 6, "disagree": 0}, "mean_difference": 0.0015, "mean_absolute_difference_as_percent_of_the_mean_size": 0.9, "mean_absolute_difference_in_changes_between_members_as_percent_of_their_mean_size": 1.9}, "LAK against r²SCAN": {"on_each_member's_sign": {"agree": 4, "disagree": 0}, "on_each_pair's_order": {"agree": 6, "disagree": 0}, "mean_difference": -0.00725, "mean_absolute_difference_as_percent_of_the_mean_size": 4.1, "mean_absolute_difference_in_changes_between_members_as_percent_of_their_mean_size": 3.7}, "HSE06 against r²SCAN": {"on_each_member's_sign": {"agree": 3, "disagree": 0}, "on_each_pair's_order": {"agree": 3, "disagree": 0}, "mean_difference": -0.005, "mean_absolute_difference_as_percent_of_the_mean_size": 2.5, "mean_absolute_difference_in_changes_between_members_as_percent_of_their_mean_size": 1.4}}}, {"quantity": "the change in the gap once the lattice is free, in eV", "methods_and_checks": ["Plane-wave PAW calculations in VASP 6.6.1 (our patched build) of ordered supercells with the undoped lattice, on r²SCAN's structures (with rVV10 in a layered host), with no spin–orbit coupling. Our own script unfolds their bands onto the host's. None of these functionals has the carriers' dynamical screening, which narrows a real doped crystal's gap, and only the hybrid has part of their exchange. The gap's narrowing by carriers missed our check: for Si in β-Ga₂O₃ and Zn in GaAs, HSE06 gave only about 12% of that inferred from measurements, and the meta-GGAs about 5%. For 11 isovalent dopants in tetrahedral hosts and In₂O₃, HSE06's change of gap, with the lattice free, always had the measured sign, and a median error of 0.02 eV, or 18% (15 to 34% in the meta-GGAs). It missed our check on the differences between one host's dopants. The array's shape matters. For 147 dopants in two shapes of cell, scaled to one concentration, r²SCAN's change of gap differed by a median of 0.012 eV (28% of it), and for one in ten by over 0.04 eV, or more than its own size. The edges are the host's own, at Γ and at Γ, and each is the mean of any states that the dopant splits, at one k-point of the cell. Its own states, a split-off one or another valley may lie further into the gap. To that is added the undoped host's change of gap, in r²SCAN, under the strain that would free the doped cell."], "members": [{"member": "2.08% of the Sn sites (5.7×10²⁰ cm⁻³)", "r²SCAN": 0.076, "TASK": 0.077, "LAK": 0.072}, {"member": "3.12% of the Sn sites (8.6×10²⁰ cm⁻³)", "HSE06": 0.11, "r²SCAN": 0.114, "TASK": 0.115, "LAK": 0.108}, {"member": "4.17% of the Sn sites (1.1×10²¹ cm⁻³)", "HSE06": 0.15, "r²SCAN": 0.155, "TASK": 0.156, "LAK": 0.147}, {"member": "6.25% of the Sn sites (1.7×10²¹ cm⁻³)", "HSE06": 0.225, "r²SCAN": 0.231, "TASK": 0.235, "LAK": 0.22}], "agreement": {"margin": 0.01, "all methods": {"on_each_member's_sign": {"agree": 4, "disagree": 0}, "on_each_pair's_order": {"agree": 6, "disagree": 0}}, "TASK against r²SCAN": {"on_each_member's_sign": {"agree": 4, "disagree": 0}, "on_each_pair's_order": {"agree": 6, "disagree": 0}, "mean_difference": 0.00175, "mean_absolute_difference_as_percent_of_the_mean_size": 1.2, "mean_absolute_difference_in_changes_between_members_as_percent_of_their_mean_size": 1.8}, "LAK against r²SCAN": {"on_each_member's_sign": {"agree": 4, "disagree": 0}, "on_each_pair's_order": {"agree": 6, "disagree": 0}, "mean_difference": -0.00725, "mean_absolute_difference_as_percent_of_the_mean_size": 5.0, "mean_absolute_difference_in_changes_between_members_as_percent_of_their_mean_size": 4.5}, "HSE06 against r²SCAN": {"on_each_member's_sign": {"agree": 3, "disagree": 0}, "on_each_pair's_order": {"agree": 3, "disagree": 0}, "mean_difference": -0.005, "mean_absolute_difference_as_percent_of_the_mean_size": 3.0, "mean_absolute_difference_in_changes_between_members_as_percent_of_their_mean_size": 1.7}}}, {"quantity": "the lattice's mean linear strain over the dopants' density, in Å³", "methods_and_checks": ["r²SCAN in VASP 6.6.1 (our patched build): the stress of an ordered supercell, relaxed at the undoped lattice, over the host's stiffness. Against measured lattices, for 17 dopants in Si, Ge, diamond, GaAs, GaSb and two oxides, the median error in the strain over the dopants' density was 0.25 Å³, or 9%, with every sign right, which passed our check. In those oxides, Nb's in SrTiO₃ was 1% too large, and Sn's in In₂O₃ 37% too small. It has no layered host."], "members": [{"member": "2.08% of the Sn sites (5.7×10²⁰ cm⁻³)", "r²SCAN": 0.86}, {"member": "3.12% of the Sn sites (8.6×10²⁰ cm⁻³)", "r²SCAN": 0.86}, {"member": "4.17% of the Sn sites (1.1×10²¹ cm⁻³)", "r²SCAN": 0.86}, {"member": "6.25% of the Sn sites (1.7×10²¹ cm⁻³)", "r²SCAN": 0.86}]}]}